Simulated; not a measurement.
{"formula": "MgAu2F8", "space_group": "P2_1/c", "property": "point defect", "of": {"defect": "Sc on Mg's site"}, "method": {"name": "r²SCAN supercell at one k-point, searched from several starting structures in PBEsol, corrected for its size, and set against HSE06's band edges", "program": "VASP 6.6.1, with our DFT code for the band edges and the permittivity, and pydefect 0.10.1 for the correction"}, "notes": ["Charges from +1 to −3 were calculated, in a supercell of 88 atoms whose images lie 11.1 Å apart. There, at one mean-value k-point, away from Γ, VASP relaxed 22 defect structures with PBEsol, and then, with r²SCAN, the best at each charge that the defect held. A relaxation stops, often at its first step in the second functional, once it is predicted to gain under 4 meV more in the first or 8 meV in the second, and that gain is counted. One that runs out of steps may have up to 50 meV left. The size correction (after Kumagai and Oba) uses a static permittivity of 3.8 to 4.9 by axis.", "The band edges are HSE06's, by our DFT code, 4.2 eV apart. Aligned by the mean electrostatic potential, HSE06's valence-band top lies 1.04 eV below r²SCAN's, and its conduction-band bottom 0.67 eV above r²SCAN's, whose gap is 2.47 eV with the supercell's settings. These values leave out spin–orbit coupling, which narrows the ground state's gap by 0.14 eV. Unless it is said below, a deep level stays put while those edges move, so its depth changes by that edge's shift.", "Only the nearest neighbours are listed, so longer bonds may be left out.", "The remaining notes are on the crystal's structure and ground state.", "In our tests on compounds of Rh, Ir, Pd, Pt or Au with oxygen or a halogen, the gap in r²SCAN was typically 30 to 50% narrower than HSE06's, which may itself be too wide.", "With spin–orbit coupling a gap in r²SCAN is usually too narrow, so it needn't be nearer the real one than the gap without."], "caution": "Some of these results are doubtful; see the notes after them.", "values": {"stable_charges": null, "transition_levels": null, "formation_energy_with_fermi_level_at_valence_band_top_eV": null, "formation_energy_with_fermi_level_in_mid_gap_eV": null}, "structure": {"cell": {"a": 5.494, "b": 5.543, "c": 10.694, "beta": 109.55}, "sites": [["Mg", "2a", 0, 0, 0], ["Au", "4e", 0.3715, 0.206, 0.3363], ["F", "4e", 0.0739, 0.0986, 0.19], ["F", "4e", 0.1671, 0.2109, 0.4553], ["F", "4e", 0.3251, 0.6866, 0.521], ["F", "4e", 0.4287, 0.6974, 0.2788]], "relaxed_in": "r²SCAN", "starting_structure": "a measured one from the Crystallography Open Database"}, "ground_state": {"method": "r²SCAN", "program": "our DFT code", "energy_above_hull_meV_per_atom": 0, "magnetic_order": "none"}, "notes_on_the_results": {"notes": ["The defect's levels aren't settled, since at a charge of 0, −1, −2 and −3 a run didn't finish or didn't settle.", "The study goes on without counting those runs of the defect, so none of the numbers below is settled. That leaves no calculated state at a charge of −3, though one there may be stable. It may lie far lower, so any formation energy below may be far too high, and any charge beyond those that were calculated is a guess. As the Fermi level rises through the gap, the defect's charge goes from +1 to 0. (+1/0) lies 1.81 eV above the valence-band top and 2.37 eV below the conduction-band bottom: its electron traps itself on a single Au (one with 4 F neighbours). That comes from the closed shell's own orbital, counted from the band edge, which avoids the self-interaction that spreads such a carrier. This level moves with that edge, so HSE06's shift is no part of its depth.", "At a charge of +1, it has 6 F at 2.03 Å, where Mg had 6 F at 1.98 to 2.01 Å. At a charge of 0 the defect has the trapped electron. 53% of its orbital is on one Au, with 41% in all on four F nearby. The Au's 4 bonds to F, of 1.92 to 1.98 Å, lengthen by between 0.08 and 0.18 Å.", "Formation energy, not settled: 0.45 eV with the Fermi level in mid-gap (−1.36 eV at the valence-band top and 0.45 eV at the conduction-band bottom), under the conditions of growth that favour the defect most, with chemical potentials, counted from the elements at 0 K, of −12.36 eV for Sc and −8.64 eV for Mg, in equilibrium with elemental Au, solid Au₃F₈ from the Materials Project and solid ScF₃ from the Materials Project. Where the energy is below zero, the defect would form until it had moved the Fermi level.", "At a charge of 0 the defect can capture a hole from the valence-band top, which frees 1.81 eV. Its luminescence isn't settled, since its levels aren't, so these numbers are only for information. The atoms then move, by 7.6 amu^½ Å in mass-weighted distance, and give 0.92 eV to phonons, so the emission peaks at 0.89 eV. Of that relaxation, 0.28 eV is the correction for the cell's size, mostly for the ions' polarisation beyond it. The motion and its forces are only those within the cell. By the forces that set off that motion, the phonons' mean energy is 52 meV, and so the Huang–Rhys factor is 18. That makes the band 0.52 eV wide at half its height in the cold, and 0.59 eV at 300 K. The two states' parabolas cross 0.21 eV up, which is the classical barrier to capture without light. Any error in HSE06's gap passes into these energies.", "At a charge of 0, −1, −2 and −3 at least one starting structure didn't settle, or rearranged the whole cell, and is left out. Where Sc has a partly filled d or f shell, its levels are less sure, since r²SCAN misplaces such a shell. At a charge of −1 the extra electrons spread widely from each of the search's usual starting structures that settled in PBEsol, whose conduction band lies too low. A DX centre isn't ruled out.", "These further numbers aren't settled. A state at a charge of −1 isn't counted, since this method can't put a further, loosely held electron on the same footing as the trapped first one. If it is counted, then by r²SCAN's own states, at +1, −1 and −2, without the trapped one, (+1/−1) lies 0.75 eV below the conduction-band bottom. A carrier in a wide orbital is counted from its band edge there, and moves with it from r²SCAN to HSE06. The energy of so spread an electron depends on the cell. At its one k-point, the perfect crystal's lowest empty level lies 0.02 eV above the conduction-band bottom.", "The remaining notes are on the crystal's structure and ground state.", "Learned potentials relaxed some other structures of this formula and put them higher, and DFT didn't calculate them, so one may still be lower."], "on_the_method": {"known_error": "Twenty donors' levels were 0.15 eV from measured ones on average, but the seven deeper than 0.1 eV were 0.4 off and the worst 1.4; formation energies were 0.5 eV off for Schottky and Frenkel pairs, nearly all in halides, and a like calculation of neutral oxygen vacancies was 0.8 eV off."}}, "run_times": {"this_property": ["Our DFT code, r²SCAN single point (22 atoms, 36 k-points): 12 s on 4 vCPUs (AMD EPYC).", "Our DFT code, HSE06 single point with band energies (22 atoms, 36 k-points, bands at 4 k-points): 2.1 min on 16 vCPUs (AMD EPYC).", "Our DFT code, r²SCAN single point with band energies (22 atoms, 72 k-points, bands at 4 k-points): 19 s on 4 vCPUs (AMD EPYC).", "Our DFT code, r²SCAN DFPT Γ-point phonons, permittivity and Born charges with their ground state (22 atoms, 48 k-points, further k-points of its own for the field's response): 86 s on 16 vCPUs (AMD EPYC).", "pydefect, finite-size charge corrections, 21 runs: 2 to 5 s each on 4 vCPUs, summing to 54 s.", "Its runs, timed or not, include those on the perfect crystal, and any on an element, but not those behind its hull of competing phases."]}}